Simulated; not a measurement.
{"formula": "Y2Cu3Si", "space_group": "Fmmm", "property": "Bader charges", "method": {"name": "r²SCAN, with Bader's analysis of the density", "program": "our DFT code", "known_error": "In our tests on over 100 crystals, our DFT code's and VASP's mean charges of an element differed by 0.01 e in the median, and by about 0.3 e at most, in perchlorates, where our DFT code's match a calculation with all the electrons."}, "notes": ["Sites are numbered by element in the order of the structure's list, and are given only where an element's atoms differ by 0.05 e or more.", "A Bader charge is not an oxidation state: in a salt it's usually smaller, and in an alloy it also counts how the atoms share the space.", "Our own script averages the atoms' charges, and gives any maximum of the density on a bond between two like atoms of a non-metal or metalloid to those atoms.", "Electrons between the atoms, as in an electride, count as an atom's unless the density has a maximum there."], "values": {"mean_charges_e": {"Y": 1.72, "Cu": -0.8, "Si": -1.05}, "charges_of_unlike_sites_e": {"Cu1": -0.74, "Cu2": -0.82}, "mean_basin_volumes_Å3": {"Y": 15.4, "Cu": 18.9, "Si": 22.8}}, "structure": {"cell": {"a": 7.318, "b": 8.388, "c": 14.402}, "sites": [["Y", "8f", 0.25, 0.25, 0.25], ["Y", "8g", 0.2389, 0, 0], ["Cu", "8i", 0, 0, 0.1699], ["Cu", "16m", 0, 0.2444, 0.4154], ["Si", "8i", 0, 0, 0.3353]], "relaxed_in": "r²SCAN", "starting_structure": "a calculated one from the Alexandria database"}, "ground_state": {"method": "r²SCAN", "program": "our DFT code", "energy_above_hull_meV_per_atom": 42, "magnetic_order": "none"}, "run_times": {"this_property": ["Our DFT code, r²SCAN single point with Bader charges (12 atoms, 384 k-points): 36 s on 4 vCPUs (Intel Xeon)."]}}